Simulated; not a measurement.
{"formula": "KOH", "space_group": "P2_1/c", "property": "Seebeck coefficient against doping and temperature", "of": {"carriers": "electrons"}, "method": {"name": "Boltzmann equation at a constant relaxation time, on HSE06's bands with spin–orbit coupling, as our own script fitted them to its levels and r²SCAN's", "program": "The DFT code and BoltzTraP2 26.3.1", "known_error": "In our only tests with gaps over 1 eV in r²SCAN, on three oxides and TiCoSb, whose gaps reach 2.2 eV, it fell short of all 14 measured coefficients, typically by a third."}, "notes": ["BoltzTraP2 interpolated the bands from 183 k-points that symmetry leaves distinct, and misses further points near the edges by about 1 meV.", "Each mass is that of one parabolic band with as many electrons and the same conductivity or Seebeck coefficient.", "The values without an axis are for grains of all orientations side by side. In so low a symmetry the axes are the conductivity's principal ones, which are found anew at each doping and temperature.", "While one sign of carrier conducts, the coefficient depends on how the relaxation time changes with energy, and not on its length. The second set of values has scattering in proportion to the density of states, which in doped crystals missed measurements by more, nearly always falling short, and sometimes had the wrong sign.", "The highest power factor is sought among the dopings of 10¹⁷ to 10²¹ per cm³ that give the coefficient the carriers' own sign, and leave the Fermi level within 0.5 eV of the gap.", "Doping only moves the Fermi level in the static crystal's bands, which is crude at 10²¹ per cm³. Phonon drag and polarons are left out, and whether the crystal can be so doped or so heated isn't calculated.", "The remaining notes are on the crystal's structure and ground state.", "The gap in r²SCAN is typically 20 to 30% too narrow, by our tests."], "caution": "Some of these results are doubtful; see the notes after them.", "values": {"net_doping_per_cm3": [1e+18, 1e+19, 1e+20, 1e+21], "seebeck_coefficient_microvolt_per_K": {"300 K": [-394, -204, -63, null], "600 K": [-484, -288, -116, null], "900 K": [-537, -340, -157, null]}, "seebeck_coefficient_with_scattering_by_density_of_states_microvolt_per_K": {"300 K": [-346, -163, -41, null], "600 K": [-436, -243, -82, null], "900 K": [-488, -293, -117, null]}, "seebeck_coefficient_by_axis_microvolt_per_K": {"best conducting": {"300 K": [-394, -204, -64, null], "600 K": [-484, -289, -117, null], "900 K": [-537, -340, -158, null]}, "second": {"300 K": [-394, -204, -63, null], "600 K": [-483, -288, -116, null], "900 K": [-536, -340, -157, null]}, "third": {"300 K": [-394, -204, -63, null], "600 K": [-483, -288, -116, null], "900 K": [-536, -340, -157, null]}}, "conductivity_over_relaxation_time_1e18_per_ohm_m_s": {"300 K": [0.06, 0.6, 5.8, null], "600 K": [0.059, 0.59, 5.8, null], "900 K": [0.058, 0.58, 5.7, null]}, "conductivity_over_relaxation_time_by_axis_1e18_per_ohm_m_s": {"best conducting": {"300 K": [0.061, 0.61, 5.9, null], "600 K": [0.06, 0.6, 5.8, null], "900 K": [0.059, 0.59, 5.8, null]}, "second": {"300 K": [0.061, 0.6, 5.8, null], "600 K": [0.059, 0.59, 5.8, null], "900 K": [0.058, 0.58, 5.7, null]}, "third": {"300 K": [0.06, 0.6, 5.8, null], "600 K": [0.059, 0.59, 5.7, null], "900 K": [0.058, 0.57, 5.6, null]}}, "fermi_level_above_the_conduction_band_bottom_eV": {"300 K": [-0.05, 0.02, 0.16, null], "600 K": [-0.16, -0.03, 0.15, null], "900 K": [-0.29, -0.1, 0.13, null]}, "conductivity_mass_in_electron_masses": {"300 K": [0.47, 0.47, 0.48, null], "600 K": [0.47, 0.48, 0.49, null], "900 K": [0.48, 0.49, 0.5, null]}, "seebeck_mass_in_electron_masses": {"300 K": [0.46, 0.46, 0.47, null], "600 K": [0.46, 0.46, 0.47, null], "900 K": [0.47, 0.47, 0.47, null]}, "highest_power_factor_over_relaxation_time_1e10_W_per_m_K2_s": {"300 K": 2.8, "600 K": 7.9, "900 K": 14}, "doping_at_that_power_factor_per_cm3": {"300 K": 3e+19, "600 K": 8e+19, "900 K": 1e+20}, "seebeck_coefficient_at_that_power_factor_microvolt_per_K": {"300 K": -130, "600 K": -131, "900 K": -134}, "gap_of_these_bands_eV": 5.6}, "structure": {"cell": {"a": 5.607, "b": 3.966, "c": 7.843, "beta": 110.81}, "sites": [["K", "4e", 0.2202, 0.2486, 0.4307], ["O", "4e", 0.2889, 0.7309, 0.1992], ["H", "4e", 0.4319, 0.6128, 0.733]], "relaxed_in": "r²SCAN", "starting_structure": "a measured one, of the deuterated compound, from the Crystallography Open Database"}, "ground_state": {"method": "r²SCAN", "program": "dft", "energy_above_hull_meV_per_atom": 0, "magnetic_order": "none"}, "notes_on_the_results": {"notes": ["The bands are r²SCAN's, corrected by a fit to HSE06's own levels at 63 k-points. Near the edges the fit misses a point that is left out of it by about 2 meV, on average.", "The bands have a gap of 5.60 eV, against a gap of 4.56 eV in r²SCAN with spin–orbit coupling.", "Within 0.3 eV of their bottom, the conduction bands have minima at Γ (one valley).", "A null Seebeck coefficient at one doping is where the Fermi level would lie over 0.5 eV beyond the gap, which wasn't calculated."]}, "run_times": {"this_property": ["r²SCAN+SOC single point with band energies, 5 runs (12 atoms, 60 k-points): from 6 s (bands at 10 k-points) to 13 s (bands at 101 k-points) on 16 vCPUs (AMD EPYC), summing to 46 s.", "Gaussian-process model of a hybrid's correction to the bands, 3 runs: 1 to 2 s each on 4 vCPUs (Intel Xeon), summing to 5 s.", "HSE06+SOC single point with band energies, 2 runs (12 atoms, 36 k-points, light settings): 51 s (bands at 20 k-points) and 56 s (bands at 27 k-points) on 16 vCPUs (AMD EPYC).", "BoltzTraP2, band interpolation and Boltzmann transport (12 atoms, 9 bands, 183 irreducible k-points): 6 s on 4 vCPUs (Intel Xeon).", "BoltzTraP2, band interpolation and search for valleys (12 atoms, 9 bands, 183 irreducible k-points): 3 s on 4 vCPUs (Intel Xeon).", "Together these used 42 vCPU-minutes."]}}